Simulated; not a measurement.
{"series": "X• + H₂ → X–H + H (X is the site's own atom), at the dangling bond that H131 leaves in a stack of nitrided SiO₂ on Si(110), and in stacks of the same bonding, by the channel's share of Ge", "what_changes": "the channel's share of Ge", "about": "These values are gathered from the members' own records, and the series may have further members that aren't given here. A pair of members is compared in the methods that have both. The methods disagree on it if two put it in opposite orders, each by more than any stated margin, and it's otherwise too close to tell if one is within that margin. Signs are counted likewise. A percentage is null where the mean size is within the margin. Agreement between methods doesn't show that they're right.", "quantities": [{"quantity": "the barrier from the start, in eV", "methods_and_checks": ["Plane-wave PAW DFT, with waves that fade out about a cutoff of 510 eV and end at 561, the one k-point (¼, ¼, ¼) and 0.01 eV of Gaussian smearing. A learned potential proposed each route, and r²SCAN and HSE06 each relaxed its ends and its elastic band, unless a member's note says otherwise. The other hybrids are single points on HSE06's path, and the other functionals on r²SCAN's. Each member has its own lowest route, so the partner atoms can differ, as well as what the series changes. A route has a start and an end. Each is this route's own local minimum, with the reactants or the products side by side, and their lowest form can lie well under it. A site alone was relaxed once from the clean stack's structure, with no search for lower forms. Against 10 measured activation energies of H₂'s reaction with dangling bonds and of the H's loss, with zero-point terms, HSE06 was 0.35 eV off on average (16% of their size). That missed our marks, but beat predicting no change between like cases. The others' mean misses were: HISS 0.36 eV (17%), r²SCAN 0.39 eV (18%). At the Si and Ge of a channel, its barriers counted from H₂ in the gas were on average 0.33 eV too low (21%), and its energies to free an H atom 0.48 eV too high (18%). Some of the measured barriers count from H₂ dissolved in the oxide, which could move that first error by 0.1 eV (6%) either way. Those are all in Si, SiGe, SiC or SiO₂, and no other material's, passivant's or step's energy was checked."], "members": [{"member": "0%: a dangling bond on N, backed by two Si, with Si", "note": "In HSE06 and r²SCAN the H that is given off ends bonded to Si1, and not as a free atom.", "HSE06": 0.55, "HISS": 0.54, "LC-ωPBE": 0.54, "r²SCAN": 0.61, "r²SCAN+rVV10": 0.61, "RPBE": 0.72}, {"member": "25%: a dangling bond on N, backed by two Si, with Si₀.₇₅Ge₀.₂₅", "note": "In HSE06 and r²SCAN the H that is given off ends bonded to Si1, and not as a free atom. In r²SCAN another route's start, with the reactants placed otherwise, lies 0.96 eV under this one's, so the barrier from there is that much higher.", "HSE06": 0.55, "HISS": 0.53, "LC-ωPBE": 0.52, "r²SCAN": 0.61, "r²SCAN+rVV10": 0.61, "RPBE": 0.74}], "agreement": {"margin": 0.05, "all methods": {"on_each_member's_sign": {"agree": 2, "disagree": 0}, "on_each_pair's_order": {"agree": 0, "disagree": 0, "too_close_to_tell": 1}}, "HISS against HSE06": {"on_each_member's_sign": {"agree": 2, "disagree": 0}, "on_each_pair's_order": {"agree": 0, "disagree": 0, "too_close_to_tell": 1}, "mean_difference": -0.015, "mean_absolute_difference_as_percent_of_the_mean_size": 2.7, "mean_absolute_difference_in_changes_between_members_as_percent_of_their_mean_size": null}, "LC-ωPBE against HSE06": {"on_each_member's_sign": {"agree": 2, "disagree": 0}, "on_each_pair's_order": {"agree": 0, "disagree": 0, "too_close_to_tell": 1}, "mean_difference": -0.02, "mean_absolute_difference_as_percent_of_the_mean_size": 3.6, "mean_absolute_difference_in_changes_between_members_as_percent_of_their_mean_size": null}, "r²SCAN against HSE06": {"on_each_member's_sign": {"agree": 2, "disagree": 0}, "on_each_pair's_order": {"agree": 0, "disagree": 0, "too_close_to_tell": 1}, "mean_difference": 0.06, "mean_absolute_difference_as_percent_of_the_mean_size": 10.9, "mean_absolute_difference_in_changes_between_members_as_percent_of_their_mean_size": null}, "r²SCAN+rVV10 against HSE06": {"on_each_member's_sign": {"agree": 2, "disagree": 0}, "on_each_pair's_order": {"agree": 0, "disagree": 0, "too_close_to_tell": 1}, "mean_difference": 0.06, "mean_absolute_difference_as_percent_of_the_mean_size": 10.9, "mean_absolute_difference_in_changes_between_members_as_percent_of_their_mean_size": null}, "RPBE against HSE06": {"on_each_member's_sign": {"agree": 2, "disagree": 0}, "on_each_pair's_order": {"agree": 0, "disagree": 0, "too_close_to_tell": 1}, "mean_difference": 0.18, "mean_absolute_difference_as_percent_of_the_mean_size": 32.7, "mean_absolute_difference_in_changes_between_members_as_percent_of_their_mean_size": null}}}, {"quantity": "the reverse barrier, in eV", "methods_and_checks": ["Plane-wave PAW DFT, with waves that fade out about a cutoff of 510 eV and end at 561, the one k-point (¼, ¼, ¼) and 0.01 eV of Gaussian smearing. A learned potential proposed each route, and r²SCAN and HSE06 each relaxed its ends and its elastic band, unless a member's note says otherwise. The other hybrids are single points on HSE06's path, and the other functionals on r²SCAN's. Each member has its own lowest route, so the partner atoms can differ, as well as what the series changes. A route has a start and an end. Each is this route's own local minimum, with the reactants or the products side by side, and their lowest form can lie well under it. A site alone was relaxed once from the clean stack's structure, with no search for lower forms. Against 10 measured activation energies of H₂'s reaction with dangling bonds and of the H's loss, with zero-point terms, HSE06 was 0.35 eV off on average (16% of their size). That missed our marks, but beat predicting no change between like cases. The others' mean misses were: HISS 0.36 eV (17%), r²SCAN 0.39 eV (18%). At the Si and Ge of a channel, its barriers counted from H₂ in the gas were on average 0.33 eV too low (21%), and its energies to free an H atom 0.48 eV too high (18%). Some of the measured barriers count from H₂ dissolved in the oxide, which could move that first error by 0.1 eV (6%) either way. Those are all in Si, SiGe, SiC or SiO₂, and no other material's, passivant's or step's energy was checked."], "members": [{"member": "0%: a dangling bond on N, backed by two Si, with Si", "note": "In HSE06 and r²SCAN the H that is given off ends bonded to Si1, and not as a free atom.", "HSE06": 1.64, "HISS": 1.68, "LC-ωPBE": 1.73, "r²SCAN": 1.53, "r²SCAN+rVV10": 1.52, "RPBE": 1.72}, {"member": "25%: a dangling bond on N, backed by two Si, with Si₀.₇₅Ge₀.₂₅", "note": "In HSE06 and r²SCAN the H that is given off ends bonded to Si1, and not as a free atom. In r²SCAN another route's start, with the reactants placed otherwise, lies 0.96 eV under this one's, so the barrier from there is that much higher.", "HSE06": 1.61, "HISS": 1.64, "LC-ωPBE": 1.7, "r²SCAN": 1.49, "r²SCAN+rVV10": 1.48, "RPBE": 1.7}], "agreement": {"margin": 0.05, "all methods": {"on_each_member's_sign": {"agree": 2, "disagree": 0}, "on_each_pair's_order": {"agree": 0, "disagree": 0, "too_close_to_tell": 1}}, "HISS against HSE06": {"on_each_member's_sign": {"agree": 2, "disagree": 0}, "on_each_pair's_order": {"agree": 0, "disagree": 0, "too_close_to_tell": 1}, "mean_difference": 0.035, "mean_absolute_difference_as_percent_of_the_mean_size": 2.2, "mean_absolute_difference_in_changes_between_members_as_percent_of_their_mean_size": null}, "LC-ωPBE against HSE06": {"on_each_member's_sign": {"agree": 2, "disagree": 0}, "on_each_pair's_order": {"agree": 0, "disagree": 0, "too_close_to_tell": 1}, "mean_difference": 0.09, "mean_absolute_difference_as_percent_of_the_mean_size": 5.5, "mean_absolute_difference_in_changes_between_members_as_percent_of_their_mean_size": null}, "r²SCAN against HSE06": {"on_each_member's_sign": {"agree": 2, "disagree": 0}, "on_each_pair's_order": {"agree": 0, "disagree": 0, "too_close_to_tell": 1}, "mean_difference": -0.115, "mean_absolute_difference_as_percent_of_the_mean_size": 7.1, "mean_absolute_difference_in_changes_between_members_as_percent_of_their_mean_size": null}, "r²SCAN+rVV10 against HSE06": {"on_each_member's_sign": {"agree": 2, "disagree": 0}, "on_each_pair's_order": {"agree": 0, "disagree": 0, "too_close_to_tell": 1}, "mean_difference": -0.125, "mean_absolute_difference_as_percent_of_the_mean_size": 7.7, "mean_absolute_difference_in_changes_between_members_as_percent_of_their_mean_size": null}, "RPBE against HSE06": {"on_each_member's_sign": {"agree": 2, "disagree": 0}, "on_each_pair's_order": {"agree": 0, "disagree": 0, "too_close_to_tell": 1}, "mean_difference": 0.085, "mean_absolute_difference_as_percent_of_the_mean_size": 5.2, "mean_absolute_difference_in_changes_between_members_as_percent_of_their_mean_size": null}}}, {"quantity": "the reaction energy, in eV", "methods_and_checks": ["Plane-wave PAW DFT, with waves that fade out about a cutoff of 510 eV and end at 561, the one k-point (¼, ¼, ¼) and 0.01 eV of Gaussian smearing. A learned potential proposed each route, and r²SCAN and HSE06 each relaxed its ends and its elastic band, unless a member's note says otherwise. The other hybrids are single points on HSE06's path, and the other functionals on r²SCAN's. Each member has its own lowest route, so the partner atoms can differ, as well as what the series changes. A route has a start and an end. Each is this route's own local minimum, with the reactants or the products side by side, and their lowest form can lie well under it. A site alone was relaxed once from the clean stack's structure, with no search for lower forms. Against 10 measured activation energies of H₂'s reaction with dangling bonds and of the H's loss, with zero-point terms, HSE06 was 0.35 eV off on average (16% of their size). That missed our marks, but beat predicting no change between like cases. The others' mean misses were: HISS 0.36 eV (17%), r²SCAN 0.39 eV (18%). At the Si and Ge of a channel, its barriers counted from H₂ in the gas were on average 0.33 eV too low (21%), and its energies to free an H atom 0.48 eV too high (18%). Some of the measured barriers count from H₂ dissolved in the oxide, which could move that first error by 0.1 eV (6%) either way. Those are all in Si, SiGe, SiC or SiO₂, and no other material's, passivant's or step's energy was checked."], "members": [{"member": "0%: a dangling bond on N, backed by two Si, with Si", "note": "In HSE06 and r²SCAN the H that is given off ends bonded to Si1, and not as a free atom.", "HSE06": -1.09, "HISS": -1.13, "LC-ωPBE": -1.2, "r²SCAN": -0.92, "r²SCAN+rVV10": -0.9, "RPBE": -1.0}, {"member": "25%: a dangling bond on N, backed by two Si, with Si₀.₇₅Ge₀.₂₅", "note": "In HSE06 and r²SCAN the H that is given off ends bonded to Si1, and not as a free atom. In r²SCAN another route's start, with the reactants placed otherwise, lies 0.96 eV under this one's, so the barrier from there is that much higher.", "HSE06": -1.06, "HISS": -1.11, "LC-ωPBE": -1.18, "r²SCAN": -0.89, "r²SCAN+rVV10": -0.87, "RPBE": -0.97}], "agreement": {"margin": 0.05, "all methods": {"on_each_member's_sign": {"agree": 2, "disagree": 0}, "on_each_pair's_order": {"agree": 0, "disagree": 0, "too_close_to_tell": 1}}, "HISS against HSE06": {"on_each_member's_sign": {"agree": 2, "disagree": 0}, "on_each_pair's_order": {"agree": 0, "disagree": 0, "too_close_to_tell": 1}, "mean_difference": -0.045, "mean_absolute_difference_as_percent_of_the_mean_size": 4.2, "mean_absolute_difference_in_changes_between_members_as_percent_of_their_mean_size": null}, "LC-ωPBE against HSE06": {"on_each_member's_sign": {"agree": 2, "disagree": 0}, "on_each_pair's_order": {"agree": 0, "disagree": 0, "too_close_to_tell": 1}, "mean_difference": -0.115, "mean_absolute_difference_as_percent_of_the_mean_size": 10.7, "mean_absolute_difference_in_changes_between_members_as_percent_of_their_mean_size": null}, "r²SCAN against HSE06": {"on_each_member's_sign": {"agree": 2, "disagree": 0}, "on_each_pair's_order": {"agree": 0, "disagree": 0, "too_close_to_tell": 1}, "mean_difference": 0.17, "mean_absolute_difference_as_percent_of_the_mean_size": 15.8, "mean_absolute_difference_in_changes_between_members_as_percent_of_their_mean_size": null}, "r²SCAN+rVV10 against HSE06": {"on_each_member's_sign": {"agree": 2, "disagree": 0}, "on_each_pair's_order": {"agree": 0, "disagree": 0, "too_close_to_tell": 1}, "mean_difference": 0.19, "mean_absolute_difference_as_percent_of_the_mean_size": 17.7, "mean_absolute_difference_in_changes_between_members_as_percent_of_their_mean_size": null}, "RPBE against HSE06": {"on_each_member's_sign": {"agree": 2, "disagree": 0}, "on_each_pair's_order": {"agree": 0, "disagree": 0, "too_close_to_tell": 1}, "mean_difference": 0.09, "mean_absolute_difference_as_percent_of_the_mean_size": 8.4, "mean_absolute_difference_in_changes_between_members_as_percent_of_their_mean_size": null}}}]}